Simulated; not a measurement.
{"formula": "Y6Al2O", "space_group": "Fm-3m", "property": "magnetic moments under pressure", "method": {"name": "r²SCAN, from cells of slightly less and more volume with the shape and atoms relaxed, at 0 K", "program": "dft", "known_error": "In our tests of r²SCAN on three strongly magnetic metals, the net moment's fall with pressure was within 12% of the measured one in two of them, but three times too small in YFe₂, and in 29 crystals whose d ln m/d ln V was 1 or more, another meta-GGA found no magnetic order in half, and typically differed by a factor of two in the rest."}, "caution": "Some of these results are doubtful; see the notes after them.", "structure": {"cell": {"a": 9.565}, "sites": [["Y", "24e", 0.2471, 0, 0], ["Al", "8c", 0.25, 0.25, 0.25], ["O", "4a", 0, 0, 0]], "relaxed_in": "r²SCAN", "starting_structure": "a calculated one from the Alexandria database"}, "values": {"log_moment_slope_with_log_volume": null, "hydrostatic_bulk_modulus_GPa": 65.0}, "ground_state": {"method": "r²SCAN", "program": "dft", "energy_above_hull_meV_per_atom": 79, "magnetic_order": "ferromagnetic", "kind_of_order_is_decided_in_this_method": false}, "notes_on_the_results": {"notes": ["With 2% less and more volume (steps of 0.02 in ln V), and the shape and atoms relaxed, in the same magnetic order, the pressure changes by +1.36 and −1.24 GPa, which is a bulk modulus of 65.0 GPa.", "The integral of the spin density's size, which is 0.06 μB per atom, changes by −11.46% when squeezed and by +27.69% when stretched. Those make no single slope, as where the spin state changes. The squeezed side alone gives a d ln m/d ln V of 5.73 and the stretched side 13.85, and neither counts as a result.", "Its elastic constants didn't settle whether the structure is mechanically stable, and these results are for it with its symmetry kept.", "The remaining notes are on the crystal's structure and ground state.", "The magnetic order is undecided, since the lowest states are too close to rank with confidence. DFT often gives a metal weak moments that the real one lacks, so this one's may not be real."]}, "run_times": {"this_property": ["r²SCAN relaxation in a fixed cell, 3 runs (9 atoms, 432 k-points, spin-polarised): from 12 s (1 step) to 19 s (3 steps) on 16 vCPUs (AMD EPYC), summing to 46 s."]}}